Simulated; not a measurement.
{"formula": "La2YNi2", "space_group": "Cmmm", "property": "electric field gradients and quadrupole couplings", "method": {"name": "r²SCAN", "program": "our DFT code", "known_error": "In our tests on 74 crystals, 83 quadrupole couplings of various elements lay typically 10% from the measured ones, and within 25% four times in five, though small ones can be far off."}, "notes": ["The gradients are for atoms at rest. Vzz is the tensor's principal value of largest size. A coupling is the size of eQVzz/h, for the isotope's tabulated quadrupole moment Q (Stone, IAEA, INDC(NDS)-0833, 2021).", "The gradient at Ni is less sure than the known error says. In our repeats of gradients over 0.3 × 10²¹ V/m² that passed our other checks, our DFT code's and VASP's sizes differed by over a quarter at 17 of 48 sites of Ni and 12 of 44 of Ir, against 4% of all others."], "caution": "Some of these results are doubtful; see the notes after them.", "values": {"sites": {"La": {"Vzz_1e21_V_per_m2": 7.6, "asymmetry": 0.24, "Vzz_axis": "along b", "isotope": "139La", "quadrupole_coupling_size_MHz": 37.9, "highest_NQR_line_MHz": 8.07}, "Y": {"Vzz_1e21_V_per_m2": -3.31, "asymmetry": 0.07}, "Ni": {"Vzz_1e21_V_per_m2": -4.29, "asymmetry": 0.13, "isotope": "61Ni", "quadrupole_coupling_size_MHz": 16.8, "highest_NQR_line_MHz": 8.42}}}, "structure": {"cell": {"a": 4.431, "b": 14.219, "c": 3.966}, "sites": [["La", "4i", 0, 0.1487, 0], ["Y", "2c", 0.5, 0, 0.5], ["Ni", "4j", 0, 0.2969, 0.5]], "relaxed_in": "r²SCAN", "starting_structure": "a calculated one from the Alexandria database"}, "ground_state": {"method": "r²SCAN", "program": "our DFT code", "energy_above_hull_meV_per_atom": 78, "magnetic_order": "none"}, "notes_on_the_results": {"notes": ["At Y and Ni, a coarser mesh of k-points may change the gradient by up to a quarter, or by 0.04 × 10²¹ V/m² where it is small."]}, "run_times": {"this_property": ["Our DFT code, r²SCAN single point with electric field gradients (5 atoms, 3,234 k-points): 23 s on 16 vCPUs (AMD EPYC).", "Our DFT code, r²SCAN single point with electric field gradients (5 atoms, 1,500 k-points): 36 s on 4 vCPUs (AMD EPYC).", "Together these used 8.5 vCPU-minutes."]}}